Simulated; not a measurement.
{"material": "CrB on AlN(000-1)", "family": "contacts to nitride semiconductors", "design": {"semiconductor": "AlN", "face": "(000-1)", "contact": "CrB"}, "name": "CrB on AlN(000-1)", "semiconductor": "AlN", "semiconductor_face": "(000-1)", "contact": "CrB", "contact_structure": "relaxed from COD 9008948", "contact_space_group": "Cmcm", "spin": "none, so any magnetic order is left out", "terminating_element": null, "segregated_element": null, "method": "Periodic cells of alternating semiconductor and contact, each with two interfaces and its own orientation of the contact, which takes the strain. The learned potential PET-MAD chose each cell's endings and arrangement. Our DFT code then relaxed all but the semiconductor's middle in r²SCAN (PAW, 480 eV). A barrier joins r²SCAN's Fermi level to the bulk's HSE06 band edges through the electrostatic potential in that middle, with spin–orbit coupling in the valence edge. It is the named face's, and the interface energy is the mean of that face's and the opposite one's. The interface energy is against the bulk semiconductor and the strained contact, whose strain energy is the learned potential's, at the chemical potentials given, which are in the middle of any range that is left free, and against the pure element for any added atoms. That with no reservoir has each cell at the potentials that favour it least, of those that the two crystals allow. A relaxation has settled once its forces are under 0.12 eV/Å and the next step promises under 0.03 eV, or once they are under 0.35 eV/Å and two steps have gained under 0.03 eV.", "check_against_measurements": {"summary": "This method failed its comparison with measurements on such contacts. Against published electron barriers of 13 contacts on GaN and AlN, it was 1.16 eV off (root mean square), though studies of n-type and p-type layers differ by more than that among themselves. Within one study, the difference between two contacts was 1.00 eV off, which is worse than the 0.42 eV of predicting none. AlGaN₂, BN, most compounds and interface energies are unchecked. That comparison came before the search was made to favour stoichiometric faces, and a rerun of most of its cases was still worse than predicting none. The calculated gaps of GaN and AlN are 3.15 and 5.61 eV, against a measured 3.43 (Liu et al., MRS Proceedings) and 6.02 (Physical Review B 82, 075208, 2010). So these values are this method's, and aren't known to be a real contact's.", "properties": {}}, "notes": ["with one cell, the barrier is that of the arrangement found, and another search could give a different one", "on this polar face the barrier is rough, as the potential's slope in the semiconductor's middle is followed in a straight line to the face", "every interface is clean and at 0 K; the search lets the outer 3 to 4 Å of each crystal mix, which for a reactive metal can take up most or all of the contact, as that may be only 11 Å thick", "the search is short and can miss the lowest arrangement, and the barriers have no image lowering or band bending", "the k-mesh is shifted to leave out the zone's centre, so states at a band's very edge aren't sampled; a negative barrier means that the Fermi level lies in the band, and its size is rough", "VASP supplied the band edges' small steps from the k-mesh to the true extrema, and the spin–orbit shift", "in choosing the cells, any more or less N than a stoichiometric face has was priced at whichever end of the semiconductor's range of chemical potentials favours it least", "the search could add or remove outer atoms, so the element that meets the contact needn't be the one that usually ends this face"], "electron_barrier_eV": 2.23, "hole_barrier_eV": 3.38, "hse06_band_gap_eV": 5.61, "interface_energy_J_per_m2": 3.6, "interface_energy_with_no_reservoir_J_per_m2": 3.66, "values_are": "means over the cells", "cells_without_a_result": 0, "barrier_standard_error_eV": 0.27, "barrier_standard_error_is": "from the 0.27 eV by which such a contact's cells usually scatter", "chemical_potentials_against_the_elements_eV": {"Al": -1.63, "N": -1.63, "Cr": -0.54, "B": -0.54}, "cells": [{"contact_face": "(001)", "contact_strains_percent": [-0.2, -1.4], "area_angstrom2": 66.8, "formula": "Al72B59Cr58N72", "electron_barrier_eV": 2.23, "hole_barrier_eV": 3.38, "interface_energy_J_per_m2": 3.6, "rough_electron_barrier_at_the_opposite_face_eV": 2.6, "k_mesh": [4, 4, 1], "largest_force_eV_per_angstrom": 0.106, "relaxation_settled": true, "thickest_mixed_layer_angstrom": 0.0, "contact_atoms": 117, "contact_atoms_over_3.6_angstrom_from_the_semiconductors": 84, "structure_from_the_learned_potential": {"lattice_angstrom": [[6.212, 5.38, 0.0], [-6.212, 5.38, 0.0], [0.29, -3.994, 37.4]], "species": ["B", "B", "Cr", "B", "Cr", "B", "Cr", "Cr", "B", "B", "Cr", "Cr", "Cr", "Cr", "Cr", "Cr", "Cr", "B", "Cr", "B", "B", "B", "B", "B", "Cr", "Cr", "B", "B", "Cr", "B", "Cr", "B", "B", "Cr", "Cr", "B", "B", "Al", "Al", "Al", "Al", "Al", "Al", "Al", "Al", "N", "N", "N", "N", "N", "N", "N", "N", "Al", "Al", "Al", "Al", "Al", "Al", "Al", "Al", "N", "N", "N", "N", "N", "N", "N", "N", "Al", "Al", "Al", "Al", "Al", "Al", "Al", "Al", "N", "N", "N", "N", "N", "N", "N", "N", "Al", "Al", "Al", "Al", "Al", "Al", "Al", "Al", "N", "N", "N", "N", "N", "N", "N", "N", "Al", "Al", "Al", "Al", "Al", "Al", "Al", "Al", "N", "N", "N", "N", "N", "N", "N", "N", "Al", "Al", "Al", "Al", "Al", "Al", "Al", "Al", "N", "N", "N", "N", "N", "N", "N", "N", "Al", "Al", "Al", "Al", "Al", "Al", "Al", "Al", "N", "N", "N", "N", "N", "N", "N", "N", "Al", "Al", "Al", "Al", "Al", "Al", "Al", "Al", "N", "N", "N", "N", "N", "N", "N", "N", "Al", "Al", "Al", "Al", "Al", "Al", "Al", "Al", "N", "N", "N", "N", "N", "N", "N", "N", "B", "B", "B", "B", "Cr", "Cr", "Cr", "Cr", "B", "B", "B", "Cr", "B", "Cr", "B", "Cr", "Cr", "B", "Cr", "Cr", "B", "B", "B", "B", "Cr", "B", "B", "Cr", "Cr", "Cr", "Cr", "Cr", "B", "B", "B", "B", "B", "B", "Cr", "Cr", "Cr", "Cr", "Cr", "Cr", "B", "B", "B", "B", "B", "B", "Cr", "Cr", "Cr", "Cr", "Cr", "Cr", "B", "B", "B", "B", "B", "B", "Cr", "Cr", "Cr", "Cr", "Cr", "Cr", "B", "B", "B", "B", "B", "B", "Cr", "Cr", "Cr", "Cr", "Cr", "Cr"], "cartesian_positions_angstrom": [[-5.54, 5.505, -15.357], [-2.395, 2.805, -15.351], [-3.478, 6.277, -15.347], [-1.348, 5.524, -15.347], [1.7, 8.974, -15.347], [1.726, 2.818, -15.345], [-0.364, 3.596, -15.341], [4.8, 6.279, -15.342], [2.77, 5.507, -15.334], [-0.346, 8.19, -15.332], [3.763, 3.587, -15.335], [0.675, 6.29, -15.331], [-2.45, 4.39, -14.008], [0.594, 1.696, -13.925], [2.695, 7.098, -13.906], [1.653, 4.394, -13.907], [-0.451, 9.74, -13.905], [-4.637, 5.188, -13.899], [-1.47, 7.066, -13.875], [2.655, 2.477, -13.864], [0.577, 7.846, -13.837], [3.731, 5.146, -13.842], [-0.385, 5.167, -13.831], [-1.44, 2.451, -13.829], [1.761, 9.024, -12.597], [-3.47, 6.225, -12.554], [2.777, 5.509, -12.48], [1.669, 2.777, -12.474], [0.746, 6.342, -12.418], [-5.611, 5.477, -12.439], [3.73, 3.556, -12.408], [-2.416, 2.808, -12.41], [-1.318, 5.557, -12.382], [4.811, 6.271, -12.359], [-0.376, 3.624, -12.362], [-0.375, 8.217, -12.346], [-2.52, 4.431, -11.94], [3.068, 5.39, -10.354], [1.59, 2.653, -10.341], [-6.127, 5.331, -10.316], [-1.428, 8.034, -10.269], [-1.656, 2.706, -10.258], [-0.116, 5.385, -10.247], [1.514, 8.124, -10.227], [-3.095, 5.336, -10.028], [4.671, 6.262, -9.842], [-0.021, 3.559, -9.814], [3.154, 3.587, -9.814], [1.492, 6.281, -9.771], [-4.649, 6.288, -9.634], [-1.566, 6.302, -9.546], [0.009, 8.998, -9.552], [-3.132, 3.536, -9.484], [3.131, 3.589, -7.815], [4.674, 6.269, -7.81], [-0.003, 3.578, -7.789], [1.531, 6.28, -7.784], [-4.66, 6.287, -7.722], [0.002, 8.977, -7.688], [-1.555, 6.292, -7.67], [-3.117, 3.56, -7.629], [3.108, 5.388, -7.26], [1.566, 2.718, -7.224], [0.007, 5.357, -7.193], [-1.524, 2.663, -7.188], [-0.007, 0.022, -7.167], [-1.566, 8.09, -7.149], [-3.115, 5.38, -7.139], [1.533, 8.037, -7.13], [-3.109, 5.384, -5.239], [-1.56, 8.081, -5.249], [-1.537, 2.676, -5.263], [0.008, 5.369, -5.266], [1.545, 8.054, -5.236], [-0.004, 0.01, -5.257], [1.559, 2.703, -5.282], [3.107, 5.381, -5.296], [-4.662, 6.289, -4.691], [3.101, 3.597, -4.693], [-3.1, 3.578, -4.696], [-1.545, 6.277, -4.692], [-0.001, 8.972, -4.683], [4.65, 6.271, -4.69], [0.004, 3.581, -4.692], [1.557, 6.261, -4.689], [-4.659, 6.276, -2.781], [3.106, 3.586, -2.781], [-3.106, 3.586, -2.781], [-1.553, 6.276, -2.781], [0.0, 8.966, -2.781], [4.659, 6.276, -2.781], [0.0, 3.586, -2.781], [1.553, 6.276, -2.781], [-3.106, 5.38, -2.193], [-1.553, 8.069, -2.193], [-1.553, 2.69, -2.193], [0.0, 5.38, -2.193], [1.553, 8.069, -2.193], [0.0, 0.0, -2.193], [1.553, 2.69, -2.193], [3.106, 5.38, -2.193], [-3.106, 5.38, -0.294], [-1.553, 8.069, -0.294], [-1.553, 2.69, -0.294], [0.0, 5.38, -0.294], [1.553, 8.069, -0.294], [0.0, 0.0, -0.294], [1.553, 2.69, -0.294], [3.106, 5.38, -0.294], [-4.659, 6.276, 0.294], [3.106, 3.586, 0.294], [-3.106, 3.586, 0.294], [-1.553, 6.276, 0.294], [0.0, 8.966, 0.294], [4.659, 6.276, 0.294], [0.0, 3.586, 0.294], [1.553, 6.276, 0.294], [-4.659, 6.276, 2.193], [3.106, 3.586, 2.193], [-3.106, 3.586, 2.193], [-1.553, 6.276, 2.193], [0.0, 8.966, 2.193], [4.659, 6.276, 2.193], [0.0, 3.586, 2.193], [1.553, 6.276, 2.193], [-3.106, 5.38, 2.781], [-1.553, 8.069, 2.781], [-1.553, 2.69, 2.781], [0.0, 5.38, 2.781], [1.553, 8.069, 2.781], [0.0, 0.0, 2.781], [1.553, 2.69, 2.781], [3.106, 5.38, 2.781], [-3.105, 5.38, 4.672], [-1.551, 8.069, 4.668], [-1.547, 2.69, 4.667], [-0.001, 5.376, 4.662], [1.555, 8.069, 4.67], [-0.003, 0.003, 4.672], [1.551, 2.69, 4.676], [3.109, 5.38, 4.675], [-4.662, 6.274, 5.282], [3.106, 3.583, 5.279], [-3.096, 3.582, 5.276], [-1.546, 6.273, 5.28], [0.001, 8.967, 5.277], [4.659, 6.285, 5.298], [-0.004, 3.592, 5.303], [1.545, 6.27, 5.276], [1.539, 6.268, 7.148], [-3.077, 3.582, 7.149], [3.105, 3.575, 7.16], [-1.542, 6.277, 7.158], [-0.002, 8.97, 7.158], [-4.676, 6.269, 7.166], [4.661, 6.29, 7.189], [-0.006, 3.598, 7.194], [1.576, 8.066, 7.734], [-3.098, 5.377, 7.745], [3.091, 5.38, 7.753], [1.541, 2.688, 7.776], [-1.547, 8.06, 7.775], [6.195, 5.37, 7.798], [-0.003, 5.391, 7.863], [-1.54, 2.704, 7.871], [1.599, 8.076, 9.571], [-3.112, 5.388, 9.592], [3.072, 5.352, 9.6], [1.554, 2.652, 9.644], [-1.529, 8.069, 9.654], [-0.028, 10.717, 9.697], [-0.011, 5.413, 9.767], [-1.521, 2.691, 9.786], [-4.677, 6.234, 10.173], [3.108, 3.567, 10.176], [0.051, 8.9, 10.203], [4.604, 6.248, 10.264], [-3.1, 3.629, 10.271], [1.573, 6.324, 10.284], [-1.611, 6.287, 10.316], [0.069, 3.618, 10.388], [-3.254, 3.799, 11.762], [1.854, 6.421, 11.77], [-2.015, 6.428, 11.781], [0.541, 3.625, 11.815], [-4.4, 5.905, 12.035], [0.556, 8.587, 12.045], [2.967, 3.241, 12.042], [4.124, 5.894, 12.059], [0.933, 6.838, 13.213], [-3.079, 6.9, 13.227], [-4.19, 4.184, 13.232], [3.023, 7.61, 13.263], [-0.115, 4.167, 13.293], [1.998, 4.932, 13.308], [4.113, 4.248, 13.35], [-2.192, 4.974, 13.346], [-1.102, 7.708, 13.354], [-1.079, 1.593, 13.375], [-0.057, 10.408, 13.37], [1.035, 2.288, 13.391], [1.904, 6.546, 14.735], [-3.258, 3.837, 14.749], [-2.213, 6.527, 14.763], [0.855, 3.863, 14.768], [-0.136, 5.773, 14.784], [-1.18, 9.246, 14.799], [-0.153, 1.189, 14.811], [0.917, 8.46, 14.811], [-4.257, 5.762, 14.823], [-1.178, 3.085, 14.834], [2.979, 3.074, 14.837], [4.01, 5.774, 14.858], [-1.092, 1.518, 16.267], [-0.056, 4.213, 16.243], [-4.195, 4.202, 16.234], [0.979, 6.894, 16.224], [-3.156, 6.889, 16.24], [4.087, 4.203, 16.259], [3.018, 7.663, 16.244], [-2.157, 4.973, 16.248], [-0.073, 10.361, 16.256], [-1.114, 7.667, 16.248], [0.96, 2.292, 16.256], [1.99, 4.977, 16.24], [-0.138, 1.162, 17.708], [0.892, 3.854, 17.697], [-3.25, 3.848, 17.694], [1.923, 6.537, 17.69], [-2.212, 6.538, 17.697], [-1.174, 9.227, 17.705], [-4.257, 5.768, 17.703], [2.99, 3.077, 17.704], [-1.153, 3.081, 17.707], [4.024, 5.767, 17.709], [-0.119, 5.768, 17.697], [0.918, 8.455, 17.7], [-1.089, 1.518, 19.156], [-0.055, 4.206, 19.152], [-4.197, 4.205, 19.15], [0.978, 6.893, 19.147], [-3.161, 6.894, 19.153], [4.086, 4.203, 19.154], [3.023, 7.666, 19.146], [-2.153, 4.977, 19.152], [-0.078, 10.358, 19.154], [-1.117, 7.665, 19.153], [0.957, 2.291, 19.155], [1.989, 4.977, 19.147], [-0.132, 1.164, 20.606], [0.893, 3.851, 20.608], [-3.249, 3.847, 20.604], [1.927, 6.537, 20.6], [-2.214, 6.536, 20.609], [-1.171, 9.226, 20.604], [-4.256, 5.769, 20.606], [2.99, 3.078, 20.606], [-1.153, 3.082, 20.604], [4.029, 5.769, 20.594], [-0.122, 5.763, 20.6], [0.919, 8.456, 20.599]]}, "structure_relaxed_in_r2scan": {"lattice_angstrom": [[6.212, 5.38, 0.0], [-6.212, 5.38, 0.0], [0.185, -3.911, 37.499]], "species": ["B", "B", "Cr", "B", "Cr", "B", "Cr", "Cr", "B", "B", "Cr", "Cr", "Cr", "Cr", "Cr", "Cr", "Cr", "B", "Cr", "B", "B", "B", "B", "B", "Cr", "Cr", "B", "B", "Cr", "B", "Cr", "B", "B", "Cr", "Cr", "B", "B", "Al", "Al", "Al", "Al", "Al", "Al", "Al", "Al", "N", "N", "N", "N", "N", "N", "N", "N", "Al", "Al", "Al", "Al", "Al", "Al", "Al", "Al", "N", "N", "N", "N", "N", "N", "N", "N", "Al", "Al", "Al", "Al", "Al", "Al", "Al", "Al", "N", "N", "N", "N", "N", "N", "N", "N", "Al", "Al", "Al", "Al", "Al", "Al", "Al", "Al", "N", "N", "N", "N", "N", "N", "N", "N", "Al", "Al", "Al", "Al", "Al", "Al", "Al", "Al", "N", "N", "N", "N", "N", "N", "N", "N", "Al", "Al", "Al", "Al", "Al", "Al", "Al", "Al", "N", "N", "N", "N", "N", "N", "N", "N", "Al", "Al", "Al", "Al", "Al", "Al", "Al", "Al", "N", "N", "N", "N", "N", "N", "N", "N", "Al", "Al", "Al", "Al", "Al", "Al", "Al", "Al", "N", "N", "N", "N", "N", "N", "N", "N", "Al", "Al", "Al", "Al", "Al", "Al", "Al", "Al", "N", "N", "N", "N", "N", "N", "N", "N", "B", "B", "B", "B", "Cr", "Cr", "Cr", "Cr", "B", "B", "B", "Cr", "B", "Cr", "B", "Cr", "Cr", "B", "Cr", "Cr", "B", "B", "B", "B", "Cr", "B", "B", "Cr", "Cr", "Cr", "Cr", "Cr", "B", "B", "B", "B", "B", "B", "Cr", "Cr", "Cr", "Cr", "Cr", "Cr", "B", "B", "B", "B", "B", "B", "Cr", "Cr", "Cr", "Cr", "Cr", "Cr", "B", "B", "B", "B", "B", "B", "Cr", "Cr", "Cr", "Cr", "Cr", "Cr", "B", "B", "B", "B", "B", "B", "Cr", "Cr", "Cr", "Cr", "Cr", "Cr"], "cartesian_positions_angstrom": [[-5.462, 5.467, -15.454], [-2.318, 2.758, -15.443], [-3.404, 6.245, -15.427], [-1.282, 5.476, -15.448], [1.775, 8.936, -15.421], [1.806, 2.775, -15.44], [-0.294, 3.549, -15.434], [4.864, 6.237, -15.421], [2.844, 5.466, -15.429], [-0.266, 8.154, -15.434], [3.835, 3.554, -15.427], [0.737, 6.25, -15.418], [-2.391, 4.344, -14.083], [0.665, 1.65, -14.02], [2.751, 7.056, -14.002], [1.71, 4.348, -14.007], [-0.38, 9.704, -13.993], [-4.583, 5.15, -13.981], [-1.399, 7.027, -13.997], [2.716, 2.436, -13.942], [0.634, 7.822, -13.924], [3.783, 5.127, -13.927], [-0.329, 5.118, -13.937], [-1.38, 2.407, -13.913], [1.838, 8.99, -12.693], [-3.395, 6.163, -12.7], [2.847, 5.446, -12.528], [1.742, 2.721, -12.531], [0.81, 6.277, -12.612], [-5.54, 5.458, -12.492], [3.833, 3.532, -12.604], [-2.336, 2.773, -12.476], [-1.216, 5.521, -12.468], [4.878, 6.237, -12.508], [-0.286, 3.577, -12.488], [-0.306, 8.153, -12.413], [-2.431, 4.41, -12.017], [3.068, 5.372, -10.354], [1.593, 2.654, -10.366], [-6.155, 5.354, -10.343], [-1.484, 8.066, -10.3], [-1.639, 2.695, -10.275], [-0.084, 5.406, -10.288], [1.503, 8.108, -10.268], [-3.11, 5.342, -10.104], [4.651, 6.262, -9.776], [-0.018, 3.574, -9.793], [3.115, 3.593, -9.728], [1.517, 6.279, -9.723], [-4.661, 6.291, -9.637], [-1.57, 6.303, -9.593], [-0.006, 9.0, -9.591], [-3.137, 3.542, -9.53], [3.109, 3.594, -7.807], [4.659, 6.27, -7.819], [-0.006, 3.585, -7.818], [1.535, 6.282, -7.791], [-4.672, 6.291, -7.75], [-0.009, 8.981, -7.73], [-1.56, 6.296, -7.723], [-3.124, 3.57, -7.68], [3.101, 5.392, -7.213], [1.548, 2.714, -7.197], [-0.004, 5.367, -7.19], [-1.536, 2.676, -7.187], [-0.014, 0.02, -7.162], [-1.569, 8.088, -7.151], [-3.118, 5.386, -7.149], [1.528, 8.052, -7.137], [-3.113, 5.386, -5.258], [-1.563, 8.08, -5.263], [-1.545, 2.683, -5.279], [-0.001, 5.373, -5.28], [1.54, 8.06, -5.253], [-0.01, 0.01, -5.268], [1.549, 2.703, -5.286], [3.103, 5.384, -5.293], [-4.665, 6.288, -4.681], [3.098, 3.596, -4.681], [-3.106, 3.583, -4.686], [-1.551, 6.279, -4.682], [-0.005, 8.974, -4.674], [4.649, 6.277, -4.678], [-0.003, 3.586, -4.68], [1.549, 6.268, -4.679], [-4.659, 6.276, -2.781], [3.106, 3.586, -2.781], [-3.106, 3.586, -2.781], [-1.553, 6.276, -2.781], [0.0, 8.966, -2.781], [4.659, 6.276, -2.781], [0.0, 3.586, -2.781], [1.553, 6.276, -2.781], [-3.106, 5.38, -2.193], [-1.553, 8.069, -2.193], [-1.553, 2.69, -2.193], [0.0, 5.38, -2.193], [1.553, 8.069, -2.193], [0.0, 0.0, -2.193], [1.553, 2.69, -2.193], [3.106, 5.38, -2.193], [-3.106, 5.38, -0.294], [-1.553, 8.069, -0.294], [-1.553, 2.69, -0.294], [0.0, 5.38, -0.294], [1.553, 8.069, -0.294], [0.0, 0.0, -0.294], [1.553, 2.69, -0.294], [3.106, 5.38, -0.294], [-4.659, 6.276, 0.294], [3.106, 3.586, 0.294], [-3.106, 3.586, 0.294], [-1.553, 6.276, 0.294], [0.0, 8.966, 0.294], [4.659, 6.276, 0.294], [0.0, 3.586, 0.294], [1.553, 6.276, 0.294], [-4.659, 6.276, 2.193], [3.106, 3.586, 2.193], [-3.106, 3.586, 2.193], [-1.553, 6.276, 2.193], [0.0, 8.966, 2.193], [4.659, 6.276, 2.193], [0.0, 3.586, 2.193], [1.553, 6.276, 2.193], [-3.106, 5.38, 2.781], [-1.553, 8.069, 2.781], [-1.553, 2.69, 2.781], [0.0, 5.38, 2.781], [1.553, 8.069, 2.781], [0.0, 0.0, 2.781], [1.553, 2.69, 2.781], [3.106, 5.38, 2.781], [-3.101, 5.374, 4.681], [-1.546, 8.063, 4.678], [-1.543, 2.683, 4.675], [0.002, 5.37, 4.669], [1.559, 8.063, 4.68], [0.002, -0.004, 4.683], [1.555, 2.683, 4.687], [3.113, 5.373, 4.687], [-4.655, 6.266, 5.271], [3.112, 3.575, 5.268], [-3.09, 3.575, 5.265], [-1.541, 6.267, 5.267], [0.008, 8.96, 5.264], [4.663, 6.279, 5.286], [-0.0, 3.587, 5.289], [1.548, 6.263, 5.264], [1.548, 6.256, 7.153], [-3.065, 3.57, 7.156], [3.113, 3.56, 7.17], [-1.532, 6.267, 7.16], [0.011, 8.957, 7.163], [-4.668, 6.254, 7.175], [4.67, 6.276, 7.199], [0.002, 3.587, 7.195], [1.589, 8.053, 7.713], [-3.083, 5.364, 7.725], [3.098, 5.366, 7.725], [1.545, 2.673, 7.744], [-1.533, 8.048, 7.746], [6.206, 5.355, 7.766], [0.004, 5.38, 7.839], [-1.529, 2.692, 7.845], [1.609, 8.058, 9.578], [-3.098, 5.379, 9.599], [3.082, 5.33, 9.6], [1.562, 2.633, 9.642], [-1.514, 8.062, 9.657], [-0.006, 10.696, 9.704], [-0.008, 5.401, 9.772], [-1.51, 2.673, 9.792], [-4.659, 6.219, 10.131], [3.114, 3.543, 10.114], [0.071, 8.885, 10.173], [4.619, 6.217, 10.207], [-3.089, 3.615, 10.251], [1.589, 6.3, 10.256], [-1.605, 6.291, 10.305], [0.083, 3.6, 10.364], [-3.319, 3.772, 11.732], [1.881, 6.396, 11.741], [-2.016, 6.549, 11.753], [0.585, 3.632, 11.798], [-4.418, 5.919, 12.045], [0.539, 8.623, 12.06], [2.954, 3.269, 12.022], [4.182, 5.915, 12.044], [0.904, 6.848, 13.175], [-3.118, 6.945, 13.214], [-4.219, 4.222, 13.221], [2.983, 7.664, 13.269], [-0.148, 4.21, 13.245], [1.973, 4.97, 13.302], [4.093, 4.286, 13.309], [-2.213, 5.021, 13.342], [-1.126, 7.729, 13.356], [-1.108, 1.674, 13.348], [-0.098, 10.473, 13.348], [0.998, 2.326, 13.395], [1.869, 6.585, 14.713], [-3.298, 3.888, 14.731], [-2.252, 6.574, 14.748], [0.816, 3.905, 14.746], [-0.164, 5.806, 14.764], [-1.206, 9.288, 14.771], [-0.179, 1.229, 14.796], [0.879, 8.494, 14.78], [-4.3, 5.81, 14.79], [-1.209, 3.13, 14.817], [2.944, 3.112, 14.803], [3.983, 5.823, 14.824], [-1.123, 1.555, 16.253], [-0.086, 4.254, 16.228], [-4.234, 4.245, 16.216], [0.951, 6.935, 16.205], [-3.196, 6.93, 16.222], [4.058, 4.249, 16.233], [2.982, 7.708, 16.222], [-2.196, 5.016, 16.227], [-0.103, 10.406, 16.246], [-1.148, 7.714, 16.234], [0.923, 2.338, 16.24], [1.948, 5.022, 16.213], [-0.18, 1.205, 17.7], [0.853, 3.901, 17.692], [-3.295, 3.896, 17.681], [1.884, 6.579, 17.677], [-2.259, 6.585, 17.687], [-1.22, 9.276, 17.693], [-4.3, 5.812, 17.686], [2.949, 3.125, 17.678], [-1.193, 3.122, 17.68], [3.982, 5.813, 17.682], [-0.158, 5.812, 17.67], [0.874, 8.494, 17.675], [-1.126, 1.56, 19.153], [-0.088, 4.25, 19.15], [-4.232, 4.244, 19.145], [0.945, 6.931, 19.143], [-3.197, 6.941, 19.149], [4.047, 4.248, 19.152], [2.988, 7.707, 19.131], [-2.19, 5.021, 19.141], [-0.119, 10.4, 19.15], [-1.154, 7.71, 19.138], [0.92, 2.334, 19.148], [1.954, 5.013, 19.144], [-0.168, 1.205, 20.604], [0.86, 3.895, 20.607], [-3.281, 3.889, 20.601], [1.894, 6.58, 20.601], [-2.251, 6.581, 20.605], [-1.211, 9.264, 20.605], [-4.294, 5.808, 20.618], [2.949, 3.116, 20.624], [-1.192, 3.123, 20.619], [3.984, 5.812, 20.62], [-0.16, 5.808, 20.619], [0.883, 8.503, 20.62]]}}], "notes_on_the_results": {"notes": ["the search could add or remove atoms at the chemical potentials given, as if from a reservoir, and the interface energy includes what that gained; had the two crystals been their only source, with pure elements left over, the same cells would give 3.66 J/m², or less if those elements reacted in turn"]}, "run_times": ["structure search with the learned potential PET-MAD, 6 runs (128 to 300 atoms): 740 to 1,812 s each on 16 vCPUs (AMD EPYC, Intel Xeon).", "r²SCAN relaxation in our DFT code (261 atoms): 517 s on 16 vCPUs (Intel Xeon).", "r²SCAN single point in our DFT code (261 atoms): 4,590 s on 16 vCPUs (Intel Xeon)."]}